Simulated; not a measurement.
{"formula": "Zr2PdCu3Al2", "space_group": "P3m1", "property": "orbital make-up of the electronic states", "method": {"name": "r²SCAN, with Löwdin's projections of the states", "program": "our DFT code", "known_error": "In our tests on 61 crystals, our DFT code and VASP agreed within 0.05 eV on a centre and 1 point on a share nine times in ten, but another choice of orbitals often changes a share by 10 to 60% of itself, and typically moves a centre by 0.1 eV, or by 0.3 for an early metal's d and 0.7 for a metal's p."}, "notes": ["Our DFT code projects the states on free atoms' orbitals, made orthogonal by Löwdin's method, and our own script averages over energy, so counts and shares are approximate.", "A shell's centre is the mean energy of the middle 80% of its filled states, over all its element's atoms, and its marks are the means around their 10% and 90% points. Its count includes its share of the bonds, so a formally empty shell has one too.", "Energies are from the Fermi level, and states are counted down to −12 eV, or −17 for Zr 4d and Al 3p. A shell may have gaps between its marks, so its centre is a mean and needn't be a level. Weight in a distant band can pull a mark far out, and the centre too.", "Densities of states are of both spins, and are converged to about 5%, except beside narrow peaks and in dips. Those at the Fermi level are averaged over about 0.1 eV, so beside a steep edge they take in its tail.", "The rest of the states lies in shells that aren't named, such as most elements' outer s, or in no orbital, as between the atoms. Most metals' empty p shells aren't projected on, so their neighbours' counts and shares take in part of that weight."], "structure": {"cell": {"a": 4.238, "c": 8.113}, "sites": [["Zr", "1a", 0, 0, 0], ["Zr", "1b", "1/3", "2/3", 0.4917], ["Pd", "1a", 0, 0, 0.6615], ["Cu", "1a", 0, 0, 0.3292], ["Cu", "1b", "1/3", "2/3", 0.1563], ["Cu", "1b", "1/3", "2/3", 0.834], ["Al", "1c", "2/3", "1/3", 0.2339], ["Al", "1c", "2/3", "1/3", 0.7591]], "relaxed_in": "r²SCAN", "starting_structure": "a calculated one from the Open Quantum Materials Database"}, "values": {"filled_shells": {"Zr 4d": {"electrons_per_atom": 3.1, "centre_eV": -2.35, "lower_mark_eV": -5.5, "upper_mark_eV": -0.3}, "Pd 4d": {"electrons_per_atom": 9.2, "centre_eV": -4.03, "lower_mark_eV": -5.3, "upper_mark_eV": -2.5}, "Cu 3d": {"electrons_per_atom": 9.7, "centre_eV": -3.62, "lower_mark_eV": -4.6, "upper_mark_eV": -2.7}, "Al 3p": {"electrons_per_atom": 2.6, "centre_eV": -2.94, "lower_mark_eV": -6.0, "upper_mark_eV": -0.5}}, "states_at_the_fermi_level_per_eV_per_atom": 0.32, "mean_states_per_eV_per_atom_in_ranges_from_the_fermi_level": {"−1.5 to 0 eV": 0.54, "−0.3 to 0 eV": 0.44, "0 to 0.3 eV": 0.37, "0 to 1.5 eV": 0.34}, "shares_at_the_fermi_level_percent": {"Zr 4d": 52, "Al 3p": 21, "Cu 3d": 11, "Pd 4d": 5, "the rest": 11}, "states_at_the_fermi_level_per_eV_per_atom_of_its_element": {"Zr 4d": 0.67, "Pd 4d": 0.14, "Cu 3d": 0.095, "Al 3p": 0.27}}, "ground_state": {"method": "r²SCAN", "program": "our DFT code", "energy_above_hull_meV_per_atom": 24, "magnetic_order": "none"}, "notes_on_the_results": {"notes": ["Within 1.5 eV of the Fermi level the density of states, per eV and atom and averaged over about 0.1 eV, is highest (0.74) at −0.65 eV. Within 1.5 eV of the Fermi level it is lowest (0.19) at +1.05 eV."]}, "run_times": {"this_property": ["Our DFT code, r²SCAN single point with density of states (8 atoms, 500 k-points, 2,592-point k-mesh for the density of states): 28 s on 16 vCPUs (AMD EPYC)."]}}